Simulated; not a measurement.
{"formula": "RbGe3As3", "space_group": "Pnma", "property": "point defect", "of": {"defect": "Te on As's site", "site": ["As", "4c", 0.1156, 0.25, 0.4164]}, "method": {"name": "DD-RSH-CAM supercell at one k-point, with the atoms held where r²SCAN+rVV10 left them after a search in PBEsol, and corrected for its size", "program": "VASP 6.6.1, with our DFT code for the band gap and the permittivities, and pydefect 0.10.1 for the correction", "known_error": "Seventeen donors' levels were 0.19 eV from measured ones on average, but the six deeper than 0.1 eV were 0.4 off and the worst 1.7."}, "notes": ["Charges from +1 to −1 were calculated, in a supercell of 84 atoms whose images lie 10.0 Å apart. There, at one mean-value k-point, away from Γ, VASP relaxed 14 defect structures with PBEsol, and then, with r²SCAN+rVV10, the best at each charge that the defect held. A relaxation stops, often at its first step in the second functional, once it is predicted to gain under 4 meV more in the first or 8 meV in the second, and that gain is counted. One that runs out of steps may have up to 50 meV left. The size correction (after Kumagai and Oba) uses a static permittivity of 9.3 to 14.5 by axis. Of three sites it is on the one that is lowest at a charge of +1, by 0.37 and 0.45 eV in PBEsol. Its other charges were started only there, and on another site its levels may differ.", "The exact exchange is cut off at 8.1 Å, the radius of a sphere of the supercell's volume, but the nearest images lie only 10.0 Å apart. A bond's or an ion's electrons spread over an Å or two, so they partly exchange with their own copies, which lowers the valence band, and can put a level in DD-RSH-CAM too high in the gap by perhaps 0.2 eV."], "caution": "Some of these results are doubtful; see the notes after them.", "structure": {"cell": {"a": 9.999, "b": 3.823, "c": 19.118}, "sites": [["Rb", "4c", 0.2265, 0.25, 0.0424], ["Ge", "4c", 0.0181, 0.25, 0.6336], ["Ge", "4c", 0.311, 0.25, 0.342], ["Ge", "4c", 0.4117, 0.25, 0.7446], ["As", "4c", 0.0409, 0.25, 0.8663], ["As", "4c", 0.1156, 0.25, 0.4164], ["As", "4c", 0.2406, 0.25, 0.2209]], "relaxed_in": "r²SCAN+rVV10", "starting_structure": "a calculated one from the Materials Project"}, "values": {"stable_charges": null, "transition_levels": null}, "ground_state": {"method": "r²SCAN+rVV10", "program": "our DFT code", "energy_above_hull_meV_per_atom": 0, "magnetic_order": "none"}, "notes_on_the_results": {"notes": ["VASP then ran DD-RSH-CAM on three of the defect's structures and on the perfect cell, with the atoms held. Those are the states that were stable in r²SCAN or might become so, and the hybrid hasn't tested any other charge. The valence-band top is the perfect cell's highest level, moved by r²SCAN's step from its k-point to the true top, and the gap of 1.3 eV is DD-RSH-CAM's by our DFT code. DD-RSH-CAM's share of exact exchange falls from 100% at short range to 10% at long range, which is the inverse of the crystal's electronic permittivity, and is half way between at 0.4 Å.", "Its levels in DD-RSH-CAM aren't settled, since the exact exchange reaches too far for a supercell of this shape.", "Counting from the valence-band top, the study from r²SCAN+rVV10's energies, in HSE06's gap of 1.2 eV, has (+1/−1) at 0.85 eV. That puts (+1/−1) 0.37 eV below HSE06's conduction-band bottom.", "These further numbers aren't settled. By DD-RSH-CAM's own states, at +1, 0 and −1, (+1/−1) lies 0.25 eV below the conduction-band bottom.", "The remaining notes are on the crystal's structure and ground state.", "At its size, the gap in r²SCAN+rVV10 is typically 20 to 40% too narrow, by our tests, and can be under half the real one."]}, "run_times": {"this_property": ["Our DFT code, r²SCAN DFPT permittivity and Born charges with their ground state (28 atoms, 32 k-points, 216-point k-mesh for the density and further k-points of its own for the field's response): 14 s on one H100 GPU.", "Our DFT code, RPA@r²SCAN dielectric matrix at one q-point with its ground state (28 atoms, 2 k-points, 3,049 empty bands, 100 eV screening cutoff): 4.8 min on 16 vCPUs (AMD EPYC).", "Our DFT code, DD-RSH-CAM single point (28 atoms, 18 k-points): 4.2 min on 32 vCPUs (AMD EPYC).", "Our DFT code, DD-RSH-CAM's screened stand-in single point with band energies (28 atoms, 18 k-points, bands at 4 k-points): 5.7 min on 32 vCPUs (AMD EPYC).", "Our DFT code, r²SCAN single point (28 atoms, 12 k-points): 31 s on 4 vCPUs (Intel Xeon Platinum 8488C).", "Our DFT code, r²SCAN single point (28 atoms, 72 k-points): 12 s on 16 vCPUs (AMD EPYC).", "Our DFT code, r²SCAN single point with band energies, 2 runs (28 atoms): 16 s (32 k-points, bands at 4 k-points) and 25 s (12 k-points, bands at 46 k-points) on 16 vCPUs (AMD EPYC).", "Our DFT code, r²SCAN single point with band energies, 2 runs (28 atoms, 12 k-points): 27 s (bands at 15 k-points) and 34 s (bands at 7 k-points) on 4 vCPUs (Intel Xeon 6975P-C).", "Our DFT code, HSE06 single point with band energies (28 atoms, 18 k-points, bands at 4 k-points): 6.1 min on 32 vCPUs (AMD EPYC).", "Our DFT code, r²SCAN DFPT Γ-point phonons, permittivity and Born charges with their ground state (28 atoms, 32 k-points, 216-point k-mesh for the density and further k-points of its own for the field's response): 5.0 min on 32 vCPUs (AMD EPYC).", "pydefect, finite-size charge corrections, 15 runs: 2 to 4 s each on 4 vCPUs (AMD EPYC), summing to 44 s.", "Its runs, timed or not, include those on the perfect crystal, and the semilocal search for the defect's structures."]}}